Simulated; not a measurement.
{"formula": "Mn2TaS6", "space_group": "C2/m", "property": "surface energy and work function", "of": {"face": "(2 0 -3)", "terminations": ["S, with S at 0.74 Å, TaS (out of TaS2) at 1.62 Å, MnS (out of MnS2) at 2.39 Å and MnS2 at 3.23 Å beneath it as cut", "S (out of MnS2), with S (out of TaS2) at 0.75 Å, S at 1.29 Å, Mn at 1.51 Å, S at 2.03 Å, Mn at 2.24 Å and TaS2 at 2.94 Å beneath it as cut"]}, "method": {"name": "r²SCAN+rVV10 on a slab", "program": "dft", "known_error": "In our r²SCAN tests on four faces of Fe and Ni, work functions were 0.25 to 1.0 eV too low, and Fe's mean surface energy matched measurement; other magnets' are untested."}, "notes": ["The slab was started in the crystal's magnetic order, and no other was tried at the face.", "The surface stress is rough: in our test on one face of a metal, it went from 0.8 to 1.9 N/m with the mesh and the thickness.", "Layers, chains or molecules can stay where the learned potential left them, with forces under the limit, so the outer atoms' moves are unsure.", "The moments are sizes, for each element's outermost atoms, however deep those lie. Each is within a sphere whose radius is about 0.4 of its atom's shortest bond, so a change in that bond at the face changes the value by that alone.", "The cut isn't flat, but goes round some atoms.", "The cut breaks 1.3 Mn–S (2.36 Å) and 1.3 Ta–S (2.56 Å) bonds per nm², for the two new faces together.", "The slab's two sides differ, so its energy and stress are their means, and any pair of numbers is in the order of the terminations.", "The slab is bare and stoichiometric. A learned potential (PET-OMat) chose its cut and starting positions, from which r²SCAN+rVV10 relaxed it, with its middle held. A reconstruction may have been missed, and no other thickness was tried.", "The values leave out spin–orbit coupling.", "The remaining notes are on the crystal's structure and ground state.", "Without a U, r²SCAN+rVV10 can turn an insulating sulfide or selenide with moments into a metal, as r²SCAN did GaV₄S₈ in our tests, though most such metals had no gap in HSE06 either.", "r²SCAN+rVV10 can give a metal moments that are too large, or that the real one lacks, and can choose the wrong order."], "caution": "The crystal's structure or ground state is in some doubt; see the notes after the results.", "structure": {"cell": {"a": 15.067, "b": 3.407, "c": 14.246, "beta": 106.65}, "sites": [["Mn", "4i", 0.3282, 0, 0.0813], ["Mn", "4i", 0.3337, 0, 0.5829], ["Ta", "4i", 0.0128, 0, 0.75], ["S", "4i", 0.1644, 0, 0.3032], ["S", "4i", 0.1713, 0, 0.0346], ["S", "4i", 0.173, 0, 0.5325], ["S", "4i", 0.1731, 0, 0.7935], ["S", "4i", 0.4951, 0, 0.1283], ["S", "4i", 0.4971, 0, 0.6212]], "relaxed_in": "r²SCAN+rVV10", "starting_structure": "a calculated one from the Alexandria database", "slab": {"atoms": 72, "thickness_A": 17.9, "surface_cell": {"a": 3.41, "b": 23.07, "gamma": 85.8}}}, "values": {"mean_surface_energy_J_per_m2": 0.32, "work_function_eV": [5.5, 5.84], "mean_tensile_surface_stress_averaged_over_directions_N_per_m": 0.2, "outer_atoms_move_out_from_slab_middle_A": [{"S": -0.66}, {"S": -0.57}], "moment_within_spheres_of_topmost_atoms_μB": [{"Mn": 3.31}, {"Mn": 3.16}], "their_moment_within_spheres_in_the_crystal_μB": [{"Mn": 3.24}, {"Mn": 2.97}]}, "ground_state": {"method": "r²SCAN+rVV10", "program": "dft", "energy_above_hull_meV_per_atom": 30, "magnetic_order": "antiferromagnetic"}, "notes_on_the_results": {"notes": ["Another cut of this face gives 0.31 J/m².", "The remaining notes are on the crystal's structure and ground state.", "The crystal's relaxation began in space group C2/m with 9 atoms in the primitive cell, and didn't keep that symmetry.", "Against the structure on which the magnetic orders were first compared, the lowest one's relaxation strains the crystal by up to 1.8% and shifts atoms by up to 0.19 Å."]}, "run_times": {"this_property": ["The learned potential PET-OMat, first guess at the structure, which DFT may not use (36 atoms): 16 s on 4 vCPUs (AMD EPYC).", "The learned potential PET-OMat, screening and relaxations of candidate slabs, 3 runs: from 2.1 min (at most 96 atoms, 1 face) to 10 min (at most 159 atoms, 6 faces) on 16 vCPUs (AMD EPYC), summing to 17 min.", "r²SCAN+rVV10 relaxation in a fixed cell, 3 runs (72 atoms, 22 k-points, spin-polarised, cell with vacuum): from 2.8 min (6 steps) to 9.7 min (9 steps) on 16 vCPUs (AMD EPYC), summing to 20 min.", "r²SCAN+rVV10 single point, 5 runs (spin-polarised): from 2.8 min (36 atoms, 384 k-points) to 7.6 min (72 atoms, 48 k-points, cell with vacuum) on 16 vCPUs (AMD EPYC), summing to 23 min.", "Together these used 16 vCPU-hours.", "These runs were for 3 cuts of its faces together."]}}